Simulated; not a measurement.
{"film": "amorphous In–Ga–Zn oxide (In:Ga:Zn = 2:1:3)", "defect": "one N in place of an O", "series": "N atoms in place of O in amorphous In–Ga–Zn oxide (In:Ga:Zn = 2:1:3), from site to site", "method": "Plane-wave PAW DFT in our DFT code, at the one k-point (¼, ¼, ¼) and at the film's own fixed lattice. r²SCAN found the structures, with the middle of a smooth cutoff at 330 eV in the searches and then at 540 eV. HSE06, DD-PBE0 and HISS are single points at those structures, at 510 eV. DD-PBE0 has 1/ε∞ = 0.26 of exact exchange, by the film's calculated ε∞, and HISS is a double range-separated hybrid. An even number of electrons was relaxed without spin, and then tested for a lower magnetic state in r²SCAN, but not in the hybrids. \"HSE06, relaxed\" is no single point, but has each structure converged again in HSE06. At each charge DFT relaxed starting structures about the site. Where a first round of those gave a form of the wanted sort, with an even number of electrons, a learned potential proposed more. The lowest form of that sort was taken, which needn't be the lowest in the cell. Where hops were searched, it then settled, step by step, into any lower minimum that it reaches with its charge kept, either over less than 0.2 eV or, if that minimum is no hop away, by a way no higher than its lowest hop. The film wasn't annealed about it. At −1 it's the ion N³⁻ at the chosen O's site, or within 2.5 Å of it. At 0 that N has one hole, and at +1 it's bonded to a neighbouring O, wherever the two then lie. A lone N with two holes, or one that is bonded to several O, wasn't searched. A single hole counts as trapped if two atoms have at least 0.45 of its spin in r²SCAN, by Hirshfeld's moments. r²SCAN tends to spread a hole, and to distort the film too little about it. It may find none where a hybrid would, and the hybrids' single points may bind one too weakly. That, or a missed form, would make the correlation energy U too low. A formation energy has the Fermi level at the same method's conduction edge, counts N from ½N₂ and O from ½O₂ at rest, and has Kumagai and Oba's correction for a charge's images. A level (q/q′) is the Fermi level at which those charges' lowest forms tie. Unless they say otherwise, levels are counted from the same method's conduction edge in the perfect cell, with its atoms at rest, so a positive one is in the band. The valence edge is that cell's highest filled level, and a level under it means that the holes would rather be in the band. Two charges' forms may lie at different places, and what is calculated from both then includes the energy of that move. The edges are from a 2×2×2 mesh through Γ. Electrons that spread over more than a quarter of the atoms are the band's, and give no value. Atoms' charges and spins, lengths and harmonic wavenumbers are r²SCAN's, the last with all but the defect's own atoms held. A free energy adds the ideal gases, those atoms' modes and an O₂'s spin states, less the chosen O's three modes for each O of the film that those atoms include or replace, and no other change in the film's vibrations or edges. To see whether the glass itself had relaxed, each of r²SCAN's forms was undone and relaxed, which can miss a gain. A form one hop away wasn't, and may include one. It's the end of a hop that was recorded, and others may end lower. In, Ga and Zn count as bonded to O, F or N within 2.65, 2.35 and 2.5 Å, and to Cl within 0.35 more. Two anions are bonded within 2.1 Å, or 2.3 with Cl. A metal's count of O leaves out an added O₂. Its bond to O is broken or made if it passes that length by 0.15 Å on both sides. Coordinates are in Å from the middle of the defect's anions, or from the O that has most of a lone hole, as are a form's distances to the chosen site and to other forms. The film's change leaves out any atom that is added or taken out, with its bonds.", "film's_making": "The film is modelled by 7 cubic, periodic and stoichiometric cells of 162 atoms, with no surface and no hydrogen of their own. A learned potential cooled each from a melt, at 10 K/ps from 1,900 to 700 K, at no pressure. 3 more of this film's cells were dropped for beginning to crystallise. r²SCAN relaxed the cells to zero pressure, though a cube keeps a shear stress of about 1 GPa, and aged them: it put a vacancy (neutral, and +2) or a proton at each O, or a hydride beside each metal atom, relaxed, undid that and relaxed again, and kept any form that was over 0.04 eV lower with no O–O or metal–metal bond. A wider search can still find lower ones. A sputtered or ALD film isn't made so, and its structure may differ.", "known_errors": "At 30 sites of ten such defects in three compositions, r²SCAN's search was repeated with up to twice the starts and other random shakes. Of their 55 forms, 51 kept their energy within 0.05 eV. The other four differed by 0.3 to 0.5 eV (20 to 35% of r²SCAN's mean gap), two each way, so a search can miss a lower form. In cells four times as large, relaxed again in r²SCAN at the lower cutoff and with no new search, 55 formation energies moved by 0.13 eV, and 39 levels by 0.12 (root mean squares; both about 9% of that gap). Those of charged added O, of two holes and of two trapped electrons moved by up to 0.5. At the same structures, 16 r²SCAN levels differed in VASP by 0.04 eV, and 47 formation energies by 0.08 (root mean squares; 3 and 6% of that gap). From each method's conduction edge, 27 two-electron levels of added O, and of N, F or Cl in an O's place, lay on average 0.60 eV higher in r²SCAN than in the RPA with G₀W₀'s edge, and 0.42 higher in HSE06 (20 and 14% of G₀W₀'s gap). DD-PBE0's and HISS's differed from the RPA's by 2 and 4% of it (root mean squares).", "lab_check": "No energy or level of this defect in an amorphous film was compared with a measurement, so those and their trends with composition are unchecked. In crystals, the enthalpies of making Zn₃N₂, GaN and InN from their metals' oxides and N₂, with O₂ given off, were compared with measured ones, at 298 K and with r²SCAN's harmonic modes. HSE06's were 8% too low (0.39 eV for each N; a root mean square), which misses our bar of 0.2 eV, DD-PBE0's 8%, r²SCAN's 6% and HISS's 3%. HSE06's changes between metals were off by 22% of the measured changes, within our bar of 50%. In crystalline ZnO, the (0/−1) level's depth under the conduction edge was compared with a measured optical threshold. HSE06's was 45% too shallow (0.95 eV), which misses our bar of 0.3 eV, r²SCAN's 72%, DD-PBE0's 30% and HISS's 27%, though a threshold can overstate a level's depth. There HSE06 puts most of the neutral form's hole on N, as is observed. The level's change between oxides is unchecked. HSE06's gap of amorphous InGaZnO₄ is 21% under measured ones, and DD-PBE0's and HISS's are 8 to 9% over.", "cell": {"atoms": "In24 Ga12 Zn36 O90", "side_Å": 12.69, "film's_density_g/cm³": 6.06}, "site": "cell 3, site 121 (In2Zn2), an O that was chosen at random, apart from its cell's others", "that_O_in_the_perfect_film": {"its_metals_(and_how_many_O_each_has)": "Zn at 1.98 Å (4 O), Zn at 2.02 Å (4 O), In at 2.07 Å (4 O), In at 2.23 Å (6 O)", "Bader_charge_e": -1.29, "electron's_potential_energy_over_the_mean_at_O_eV": -0.15, "atoms_within_3.5_Å_of_it_xyz": "O 0.00 0.00 0.00; Zn -0.50 -1.90 -0.23; Zn 0.48 0.99 -1.70; In -1.50 0.62 1.28; In 2.16 -0.43 0.35; O 1.95 -0.35 -1.91; O 1.34 -2.45 0.44; O 0.95 2.67 -0.79; O -2.24 -2.07 0.57; O -3.17 0.42 -0.09; O 0.03 -2.76 -1.83; O -1.09 -0.10 3.14; O 1.76 2.14 1.90; O -0.90 1.21 -3.01; O -1.31 2.66 1.60; O 2.23 -0.56 2.48; Zn -2.58 1.18 -1.97"}, "cell's_gap_eV": {"r²SCAN": 1.1, "HSE06": 2.27, "DD-PBE0": 3.06, "HISS": 3.16, "HSE06, relaxed": 2.33}, "calculated_static_permittivity_in_the_correction": 14.4, "charges": [{"charge": "+1", "starting_structures": "33, of which 2 shared their charge with a band, or had no bond to hold it", "it_is": "N bonded to an O", "bonds": ["O–N at 1.517 Å"], "its_anions": [{"atom": "O", "its_metals_(and_how_many_O_each_has)": "Zn at 1.92 Å (4 O), In at 2.36 Å (6 O)", "Bader_charge_e": -0.89}, {"atom": "N", "its_metals_(and_how_many_O_each_has)": "Zn at 2.05 Å (3 O), In at 2.10 Å (3 O), In at 2.17 Å (5 O)", "Bader_charge_e": -0.9}], "from_the_chosen_site_Å": 1.02, "film's_change": {"furthest_move": "O by 1.33 Å", "move_over_0.5_Å": "1 O and 1 Zn", "bonds_broken": "1 In–O and 1 Ga–O", "bonds_made": "1 Zn–O"}, "atoms_within_3.5_Å_xyz": "O 0.01 0.68 -0.34; N -0.01 -0.68 0.34; Zn 0.61 0.04 -2.06; In -1.68 -0.42 1.59; In 2.04 -1.36 0.58; Zn -0.57 -2.56 -0.22; In -1.09 2.73 0.07; O 1.72 1.25 2.04; O -1.50 1.63 1.94; O 1.92 -1.41 -1.76; Zn -2.62 0.16 -1.71; O -1.09 0.20 -2.93; O -3.30 -0.58 0.13", "its_own_atoms'_wavenumbers_cm⁻¹": [767, 646, 519, 398, 289, 172], "highest_filled_Kohn–Sham_level,_where_it's_over_the_valence_edge_and_lies_at_the_defect,_from_the_conduction_edge_eV": {"r²SCAN": -0.55, "HSE06": -1.52, "DD-PBE0": -2.3, "HISS": -2.37, "HSE06, relaxed": -1.43}, "formation_energy_eV": {"r²SCAN": 5.81, "HSE06": 5.96, "DD-PBE0": 6.33, "HISS": 6.69, "HSE06, relaxed": 5.99}, "of_which_the_images'_correction_in_r²SCAN_eV": 0.07, "to_add_for_a_free_energy_eV": {"against": "1 bar of N₂ and 0.2 bar of O₂", "100 °C": -0.09}}, {"charge": "0", "starting_structures": "8, of which 1 shared their charge with a band, or had no bond to hold it", "its_anions": [{"atom": "N", "its_metals_(and_how_many_O_each_has)": "Zn at 1.96 Å (3 O), Zn at 2.06 Å (3 O), In at 2.09 Å (3 O), In at 2.19 Å (5 O)", "Bader_charge_e": -1.24, "spin": 0.55}], "atoms_with_at_least_0.1_of_the_hole's_spin": [{"atom": "N", "its_metals_(and_how_many_O_each_has)": "Zn at 1.96 Å (3 O), Zn at 2.06 Å (3 O), In at 2.09 Å (3 O), In at 2.19 Å (5 O)", "Bader_charge_e": -1.24, "spin": 0.55, "is_the_defect's_own_atom": true}], "from_the_chosen_site_Å": 0.04, "film's_change": {"furthest_move": "Zn by 0.13 Å"}, "atoms_within_3.5_Å_xyz": "N 0.00 0.00 0.00; Zn -0.55 -1.85 -0.35; Zn 0.50 0.95 -1.75; In -1.52 0.64 1.29; In 2.12 -0.42 0.36; O 1.25 -2.44 0.42; O 1.95 -0.39 -1.96; O 0.88 2.61 -0.79; O -2.26 -2.12 0.51; O -3.23 0.39 -0.07; O 1.72 2.15 1.91; O -0.93 1.18 -3.01; O -1.16 -0.09 3.16; O -0.01 -2.81 -1.87; O 2.21 -0.58 2.51; O -1.37 2.68 1.61; Zn -2.61 1.14 -1.95", "formation_energy_eV": {"r²SCAN": 4.84, "HSE06": 5.03, "DD-PBE0": 5.05, "HISS": 5.21, "HSE06, relaxed": 4.99}}, {"charge": "−1", "starting_structures": "25", "it_is": "a nitride ion", "its_anions": [{"atom": "N", "its_metals_(and_how_many_O_each_has)": "Zn at 1.91 Å (3 O), Zn at 1.93 Å (3 O), In at 2.03 Å (3 O), In at 2.15 Å (5 O)", "Bader_charge_e": -1.52}], "from_the_chosen_site_Å": 0.03, "film's_change": {"furthest_move": "O by 0.15 Å"}, "atoms_within_3.5_Å_xyz": "N 0.00 0.00 0.00; Zn -0.51 -1.83 -0.25; Zn 0.40 0.95 -1.63; In -1.43 0.66 1.28; In 2.07 -0.41 0.37; O 1.97 -0.35 -1.96; O 1.38 -2.50 0.44; O 0.94 2.71 -0.82; O -2.27 -2.19 0.52; O -3.21 0.39 -0.05; O -0.01 -2.80 -1.82; O 1.72 2.18 1.92; O -0.93 1.23 -3.02; O -1.15 -0.03 3.20; Zn -2.58 1.13 -1.92; O 2.22 -0.54 2.54; O -1.36 2.72 1.63", "its_own_atoms'_wavenumbers_cm⁻¹": [713, 601, 459], "highest_filled_Kohn–Sham_level,_where_it's_over_the_valence_edge_and_lies_at_the_defect,_from_the_conduction_edge_eV": {"r²SCAN": -0.51, "HSE06": -1.48, "DD-PBE0": -2.25, "HISS": -2.24, "HSE06, relaxed": -1.55}, "formation_energy_eV": {"r²SCAN": 4.3, "HSE06": 4.06, "DD-PBE0": 3.74, "HISS": 3.86, "HSE06, relaxed": 4.02}, "of_which_the_images'_correction_in_r²SCAN_eV": 0.12, "to_add_for_a_free_energy_eV": {"against": "1 bar of N₂ and 0.2 bar of O₂", "100 °C": -0.04}}], "between_the_charges'_forms_in_r²SCAN_Å": {"+1 and 0": 1.0, "+1 and −1": 1.0, "0 and −1": 0.0}, "levels_from_the_conduction_edge_eV": {"(+1/−1)": {"r²SCAN": -0.75, "HSE06": -0.95, "DD-PBE0": -1.3, "HISS": -1.42, "HSE06, relaxed": -0.99}, "(+1/0)": {"r²SCAN": -0.97, "HSE06": -0.93, "DD-PBE0": -1.28, "HISS": -1.48, "HSE06, relaxed": -1.01}, "(0/−1)": {"r²SCAN": -0.54, "HSE06": -0.97, "DD-PBE0": -1.32, "HISS": -1.35, "HSE06, relaxed": -0.97}}, "those_levels_over_the_valence_edge_eV": {"(+1/−1)": {"r²SCAN": 0.35, "HSE06": 1.32, "DD-PBE0": 1.76, "HISS": 1.75, "HSE06, relaxed": 1.34}, "(+1/0)": {"r²SCAN": 0.14, "HSE06": 1.34, "DD-PBE0": 1.78, "HISS": 1.69, "HSE06, relaxed": 1.32}, "(0/−1)": {"r²SCAN": 0.56, "HSE06": 1.3, "DD-PBE0": 1.74, "HISS": 1.81, "HSE06, relaxed": 1.35}}, "correlation_energy_U,_the_second_electron's_level_less_the_first's_eV": {"r²SCAN": 0.43, "HSE06": -0.04, "DD-PBE0": -0.04, "HISS": 0.12, "HSE06, relaxed": 0.04}, "stablest_of_these_charges_at_the_conduction_edge,_before_any_hop": {"r²SCAN": "−1", "HSE06": "−1", "DD-PBE0": "−1", "HISS": "−1", "HSE06, relaxed": "−1"}, "those_methods_agree_on_it": true, "formation_energy_of_this_site's_bare_vacancy,_before_any_settling_elsewhere,_by_charge_eV": {"+2": {"r²SCAN": 4.28, "HSE06": 4.55, "DD-PBE0": 5.27, "HISS": 5.65, "HSE06, relaxed": 4.59}, "0": {"r²SCAN": 3.6, "HSE06": 3.33, "DD-PBE0": 3.36, "HISS": 3.74, "HSE06, relaxed": 3.34}}, "energy_of_filling_it_from_½N₂,_with_electrons_at_the_conduction_edge_eV": {"from charge 0 to −1": {"r²SCAN": 0.7, "HSE06": 0.73, "DD-PBE0": 0.38, "HISS": 0.11, "HSE06, relaxed": 0.68}, "from charge +2 to −1": {"r²SCAN": 0.02, "HSE06": -0.49, "DD-PBE0": -1.53, "HISS": -1.8, "HSE06, relaxed": -0.57}}, "note_on_the_runs": "A run of rough relaxations has up to four, with the time of all and the steps of the longest.", "run_times": ["rough r²SCAN relaxations of a search, in our DFT code, 28 runs (162 atoms): 70 to 700 s each on 4 vCPUs (AMD EPYC, Intel Xeon).", "relaxations with a learned potential, and not DFT, 2 runs (162 atoms): 6 to 7 s each on one shared H100.", "r²SCAN relaxation and single point, in our DFT code, 4 runs (162 atoms): 152 to 512 s each on 8 vCPUs (AMD EPYC, Intel Xeon).", "single points in HSE06, DD-PBE0, HISS, with the search for lower states, in our DFT code, 3 runs (162 atoms): 768 to 5,330 s each on 16 vCPUs (AMD EPYC, Intel Xeon).", "HSE06 relaxation and single point, in our DFT code, 3 runs (162 atoms): 433 to 4,214 s each on 16 vCPUs (AMD EPYC, Intel Xeon).", "r²SCAN force constants by finite differences, in our DFT code, 3 runs (162 atoms): 170 to 372 s each on 8 vCPUs (AMD EPYC, Intel Xeon).", "the molecule N₂ in each method, with its modes, in our DFT code (2 atoms): 130 s on 8 vCPUs (AMD EPYC).", "the molecule O₂ in each method, in our DFT code (2 atoms): 46 s on one H200.", "single points in HSE06, DD-PBE0, HISS, with the search for lower states, in our DFT code (162 atoms): 67 s on one H100.", "HSE06 relaxation and single point, in our DFT code (162 atoms): 28 s on one H100.", "single points in r²SCAN, HSE06, DD-PBE0, HISS, with the search for lower states, in our DFT code (162 atoms): 111 s on one H100.", "single points in HSE06, with the search for lower states, in our DFT code (162 atoms): 37 s on one H100."]}